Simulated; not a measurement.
{"subject": "A step of wet etching: the Si–O bond of Si(OH)F₂–OH, attacked in water by HF₂⁻, with 3 further water molecules", "context": "The molecule can be a dissolved product of etching. The etchant is met in buffered and dilute HF. Clusters and etchants are crossed systematically, so this needn't be a workable etch, and one step's rate isn't a film's etch rate.", "cluster_smiles": "O[Si:1](F)(F)[OH:2]", "etchant_smiles": "[F-:3].F", "numbered_atoms": "1 is the centre, 2 leaves it, and 3 or an atom like it attacks. Protons on N, O, S and halogens are free to move, so the names are of the starting forms.", "total_charge": -1, "method": {"search": "A learned potential (OrbMol-v2), with a correction for the solvent that we fitted to DFT, searched at random for the complexes, intermediates and saddles, with protons passing directly or by way of the other molecules. It kept only paths on which the named etchant breaks the named bond, though a water may bind the centre too, and which leave the cluster's other bonds whole. So an attack by another of the molecules, on another bond or on a capping group may be faster. Most of that search ran on a quicker network that we taught to copy the potential, which then refined the lowest. All structures are closed shells, so no path by way of radicals, or of the solid's own electrons and holes, was searched.", "structures_and_vibrations": "B3LYP-D4 in PySCF, in a C-PCM continuum of water with SMD's radii (but at least 2 Å for metals), then converged the lowest candidates, followed each saddle downhill to both its ends by relaxations in short steps, and gave the vibrations, by differences of its forces. Its basis is def2-SVP on H to F, and def2-TZVP on heavier atoms without the main groups' f functions, with diffuse functions on N, chalcogens and halogens. Every structure, vibration and energy here is from DFT or beyond. ", "energies": "Final energies are single points by PySCF, in the def2-TZVPD basis with density fitting, in SMD's continuum of water at 25 °C, with SMD18's radii for Br and I and at least 2 Å for each metal. Elements past Kr have def2's scalar-relativistic core potentials, and there is no other relativity, no spin–orbit coupling and no counterpoise correction. The second continuum is C-PCM, with 1.2 times the van der Waals radii (1.32 Å for H, and at least 2.4 Å for metals) and no surface tensions. The values in a vacuum are on the same structures. There most ions with two or more negative charges don't bind their last electrons, which only the basis holds in. CCSD(T) is a composite estimate of its basis limit in a vacuum, with ωB97M-V's solvation energy added: Hartree–Fock in quadruple zeta, MP2's correlation extrapolated from triple and quadruple zeta (both by PySCF), and Psi4's DLPNO-CCSD(T) less its local MP2 in triple zeta, with its normal cut-offs, but for a tight one on pairs and looser ones on triples. The bases are jun-cc-pV(n+d)Z for H, B to F and Al to Cl, cc-pwCVnZ for the d block, and aug-cc-pwCVnZ less its highest diffuse shell for the heavier p block, with core potentials from Cu on. The d block's outer cores and the heavier p block's d shells are correlated, and other cores are frozen. On 14 small reactions of ours, the local approximation was 0.014 eV (0.6% of their mean size) from canonical CCSD(T) on average, and at most 0.04 eV (3%), and bound every complex a little too weakly.", "charges_and_bond_orders": "Charges, Wiberg's bond orders (both in intrinsic atomic orbitals) and frontier levels are ωB97M-V's in SMD. Atoms are numbered by their lines in that point's own structure, and angles are in degrees.", "free_energies": "A free energy adds to each method's energy the zero-point and thermal terms of a rigid rotor and harmonic oscillator, with Grimme's free-rotor entropy for soft modes, at 1 mol/L. Each state is the lowest arrangement that was found for it, with no symmetry number or entropy of conformers, so values are for one bond. Changes of conformer and of hydrogen bonds, the moves of protons away from an intermediate's centre or within the reactants' and products' complexes, and a metal's uptake of water are all taken to be fast.", "barriers_and_rates": "The barrier is the largest rise in free energy along the path, from the separate reactants, their complex, or any intermediate that is reached before that rise's top. B3LYP-D4, with estimated thermal terms, judges which minima off the path are so reached. But where such a minimum seemed deep enough to raise the barrier, and its way in lay within about 30 kJ/mol of that top, ωB97M-V at 25 °C settles it for all methods. Every method's barrier is along the path that is lowest by ωB97M-V, which needn't be its own lowest. Rates are Eyring's, with no tunnelling or recrossing. The continuum is that of pure water at 25 °C at every temperature, which is a rough stand-in for a hot or concentrated bath, and its own entropy is counted in the energy. Bringing molecules together costs a gas's entropy here, so a barrier from the separate reactants probably grows too fast with temperature, by roughly 15 kJ/mol in 100 K, and these rates give no reliable activation energy."}, "known_errors": "These calculations missed their check against measurements, in every method. On 31 measured rates of molecules in water, ωB97M-V's barriers are 13 kJ/mol (17%) off on average, which is over a hundredfold in rate. It orders 49 of 53 clearly different pairs of molecules' rates rightly, but its differences are about as far off as the measured ones are large. Against 19 etch rates of Si, Ge and their compounds, each taken as one site's barrier, it's 27 kJ/mol (30%) off, and orders only 16 of 21 clear pairs rightly, so it doesn't predict selectivities. Its 22 activation energies are 30 kJ/mol (51%) too low on average. No molecule tested an oxidation, fluoride's attack on Si, or any bond of Si or Ge but Si–O, and nothing tested HfO₂, ZrO₂, a low-k film or any III–V compound but AlN. For Si–O bonds, ωB97M-V's barriers are 13 kJ/mol (19%) too high on average for four methylsiloxanes with H₃O⁺ and OH⁻, but 30 (30%) too low against six etch rates of silica. In our own tests, three new searches in place of the one, with an earlier and less thorough way of following them up, moved 102 barriers by 4 kJ/mol (6%) on average, 13 of them by over 10, and by at most 26. Converging and vibrating the structures again in a triple-zeta basis on every atom moved 21 smaller cases' barriers by 1.2 kJ/mol (1.4%) on average, and by at most 4. The forces leave out the grid's response. Adding it, on a finer grid, moved 34 structures' free energies by 0.3 kJ/mol on average (0.4% of a typical barrier), and by at most 3.", "separate_reactants": {"about": "The zero of every level is the cluster alone at 1 mol/L, and the etchant together with its waters at 1 mol/L, each in the continuum. The etchant's waters are arranged as in a further search, for forms with fewer hydrogen bonds, whose softer vibrations lower the free energy. ", "cluster": {"centre": "Si2", "centre's_charge": 2.09, "centre's_neighbours": [{"atoms": "Si2–O3", "group": "OH, which leaves", "length_ang": 1.606, "bond_order": 0.8, "charge": -0.91, "hydrogen_bonds_accepted": 0}, {"atoms": "Si2–O1", "group": "OH", "length_ang": 1.606, "bond_order": 0.8, "charge": -0.91, "hydrogen_bonds_accepted": 0, "angle_from_the_leaving_atom": 106}, {"atoms": "Si2–F4", "group": "F", "length_ang": 1.599, "bond_order": 0.64, "charge": -0.58, "hydrogen_bonds_accepted": 0, "angle_from_the_leaving_atom": 112}, {"atoms": "Si2–F5", "group": "F", "length_ang": 1.599, "bond_order": 0.64, "charge": -0.58, "hydrogen_bonds_accepted": 0, "angle_from_the_leaving_atom": 112}], "highest_filled_eV": -12.436, "lowest_empty_eV": 0.574}, "etchant_with_its_waters": {"molecules": "HF₂⁻ + 3 H₂O", "highest_filled_eV": -11.33, "imaginary_modes_counted_as_real_per_cm": ["52i"]}}, "mechanism": "associative: the centre takes a new group, and the bond breaks afterwards", "lowest_path_found": [{"point": "the reactants' complex", "molecules": "SiH₂O₂F₂ + HF₂⁻ + 3 H₂O", "free_energy_at_25_C_kJ_per_mol": {"ωB97M-V": 10.6, "PBE0-D3(BJ)": 1.7, "r²SCAN-D4": -2.3, "LC-ωPBE-D3(BJ)": 13.2, "CCSD(T)": 15.4, "ωB97M-V in C-PCM": 2.6}, "energy_without_thermal_terms_by_ωB97M-V_kJ_per_mol": -62.4, "centre": "Si2", "centre's_charge": 2.05, "centre's_neighbours": [{"atoms": "Si2–O5", "group": "OH, which leaves", "length_ang": 1.604, "bond_order": 0.82, "charge": -0.95, "hydrogen_bonds_accepted": 0}, {"atoms": "Si2–O1", "group": "OH", "length_ang": 1.599, "bond_order": 0.83, "charge": -0.95, "hydrogen_bonds_accepted": 0, "angle_from_the_leaving_atom": 119}, {"atoms": "Si2–F3", "group": "F", "length_ang": 1.602, "bond_order": 0.63, "charge": -0.59, "hydrogen_bonds_accepted": 0, "angle_from_the_leaving_atom": 106}, {"atoms": "Si2–F4", "group": "F", "length_ang": 1.61, "bond_order": 0.62, "charge": -0.59, "hydrogen_bonds_accepted": 0, "angle_from_the_leaving_atom": 110}]}, {"point": "saddle 1", "what": "Between the two ends of its descents, Si2–F6 forms.", "unstable_mode_per_cm": "161i", "that_mode_mostly_changes": ["Si2–F6"], "free_energy_at_25_C_kJ_per_mol": {"ωB97M-V": 24.2, "PBE0-D3(BJ)": 26.9, "r²SCAN-D4": 17.1, "LC-ωPBE-D3(BJ)": 33.6, "CCSD(T)": 30.9, "ωB97M-V in C-PCM": 18.9}, "energy_without_thermal_terms_by_ωB97M-V_kJ_per_mol": -51.7, "centre": "Si2", "centre's_charge": 2.01, "centre's_neighbours": [{"atoms": "Si2–O5", "group": "OH, which leaves", "length_ang": 1.635, "bond_order": 0.76, "charge": -0.92, "hydrogen_bonds_accepted": 0}, {"atoms": "Si2–O1", "group": "OH", "length_ang": 1.611, "bond_order": 0.81, "charge": -0.94, "hydrogen_bonds_accepted": 0, "angle_from_the_leaving_atom": 123}, {"atoms": "Si2–F3", "group": "F", "length_ang": 1.634, "bond_order": 0.57, "charge": -0.62, "hydrogen_bonds_accepted": 0, "angle_from_the_leaving_atom": 97}, {"atoms": "Si2–F4", "group": "F", "length_ang": 1.614, "bond_order": 0.61, "charge": -0.59, "hydrogen_bonds_accepted": 0, "angle_from_the_leaving_atom": 115}, {"atoms": "Si2–F6", "group": "F", "length_ang": 2.251, "bond_order": 0.19, "charge": -0.61, "hydrogen_bonds_accepted": 2, "angle_from_the_leaving_atom": 81}]}, {"point": "intermediate 1", "what": "an adduct", "molecules": "SiH₂O₂F₃⁻ + HF + 3 H₂O", "free_energy_at_25_C_kJ_per_mol": {"ωB97M-V": 3.1, "PBE0-D3(BJ)": 3.3, "r²SCAN-D4": -5.8, "LC-ωPBE-D3(BJ)": 8.5, "CCSD(T)": 9.3, "ωB97M-V in C-PCM": -3.5}, "energy_without_thermal_terms_by_ωB97M-V_kJ_per_mol": -82.6, "centre": "Si2", "centre's_charge": 2.0, "centre's_neighbours": [{"atoms": "Si2–O5", "group": "OH, which leaves", "length_ang": 1.681, "bond_order": 0.67, "charge": -0.89, "hydrogen_bonds_accepted": 1}, {"atoms": "Si2–O1", "group": "OH", "length_ang": 1.67, "bond_order": 0.69, "charge": -0.9, "hydrogen_bonds_accepted": 1, "angle_from_the_leaving_atom": 122}, {"atoms": "Si2–F3", "group": "F", "length_ang": 1.701, "bond_order": 0.5, "charge": -0.66, "hydrogen_bonds_accepted": 0, "angle_from_the_leaving_atom": 89}, {"atoms": "Si2–F4", "group": "F", "length_ang": 1.706, "bond_order": 0.5, "charge": -0.66, "hydrogen_bonds_accepted": 0, "angle_from_the_leaving_atom": 91}, {"atoms": "Si2–F6", "group": "F", "length_ang": 1.644, "bond_order": 0.59, "charge": -0.61, "hydrogen_bonds_accepted": 0, "angle_from_the_leaving_atom": 119}]}, {"point": "saddle 2", "what": "Between the two ends of its descents, H13 moves from O9 to O1 and H16 moves from F6 to O9.", "unstable_mode_per_cm": "525i", "that_mode_mostly_changes": ["O1–H13", "O9–H13"], "free_energy_at_25_C_kJ_per_mol": {"ωB97M-V": 30.0, "PBE0-D3(BJ)": 24.2, "r²SCAN-D4": 13.6, "LC-ωPBE-D3(BJ)": 31.1, "CCSD(T)": 38.5, "ωB97M-V in C-PCM": 24.2}, "energy_without_thermal_terms_by_ωB97M-V_kJ_per_mol": -45.7, "centre": "Si2", "centre's_charge": 2.01, "centre's_neighbours": [{"atoms": "Si2–O5", "group": "OH, which leaves", "length_ang": 1.65, "bond_order": 0.74, "charge": -0.95, "hydrogen_bonds_accepted": 0}, {"atoms": "Si2–O1", "group": "OH", "length_ang": 1.777, "bond_order": 0.53, "charge": -0.83, "hydrogen_bonds_accepted": 1, "angle_from_the_leaving_atom": 96}, {"atoms": "Si2–F3", "group": "F", "length_ang": 1.694, "bond_order": 0.52, "charge": -0.65, "hydrogen_bonds_accepted": 0, "angle_from_the_leaving_atom": 91}, {"atoms": "Si2–F4", "group": "F", "length_ang": 1.647, "bond_order": 0.57, "charge": -0.61, "hydrogen_bonds_accepted": 0, "angle_from_the_leaving_atom": 121}, {"atoms": "Si2–F7", "group": "F", "length_ang": 1.649, "bond_order": 0.57, "charge": -0.61, "hydrogen_bonds_accepted": 0, "angle_from_the_leaving_atom": 118}], "other_changing_bonds": [{"atoms": "O1–H13", "length_ang": 1.269, "bond_order": 0.36}, {"atoms": "F6–H16", "length_ang": 1.297, "bond_order": 0.28}, {"atoms": "O9–H13", "length_ang": 1.153, "bond_order": 0.48}, {"atoms": "O9–H16", "length_ang": 1.089, "bond_order": 0.55}]}, {"point": "intermediate 2", "what": "an adduct", "molecules": "SiH₃O₂F₃ + F⁻ + 3 H₂O", "free_energy_at_25_C_kJ_per_mol": {"ωB97M-V": 20.2, "PBE0-D3(BJ)": 18.0, "r²SCAN-D4": 7.7, "LC-ωPBE-D3(BJ)": 24.8, "CCSD(T)": 26.2, "ωB97M-V in C-PCM": 15.4}, "energy_without_thermal_terms_by_ωB97M-V_kJ_per_mol": -67.2, "note": "It's the same molecule as intermediate 3, but for its conformer and any protons away from the centre, with a like group named as the one that leaves. So no saddle need be crossed between them.", "centre": "Si2", "centre's_charge": 2.02, "centre's_neighbours": [{"atoms": "Si2–O5", "group": "OH, which leaves", "length_ang": 1.628, "bond_order": 0.79, "charge": -0.95, "hydrogen_bonds_accepted": 0}, {"atoms": "Si2–O1", "group": "OH₂", "length_ang": 1.869, "bond_order": 0.43, "charge": -0.73, "hydrogen_bonds_accepted": 0, "angle_from_the_leaving_atom": 95}, {"atoms": "Si2–F3", "group": "F", "length_ang": 1.674, "bond_order": 0.54, "charge": -0.64, "hydrogen_bonds_accepted": 0, "angle_from_the_leaving_atom": 94}, {"atoms": "Si2–F4", "group": "F", "length_ang": 1.635, "bond_order": 0.59, "charge": -0.61, "hydrogen_bonds_accepted": 0, "angle_from_the_leaving_atom": 121}, {"atoms": "Si2–F6", "group": "F", "length_ang": 1.634, "bond_order": 0.59, "charge": -0.61, "hydrogen_bonds_accepted": 0, "angle_from_the_leaving_atom": 119}]}, {"point": "intermediate 3", "what": "an adduct", "molecules": "SiH₃O₂F₃ + F⁻ + 3 H₂O", "free_energy_at_25_C_kJ_per_mol": {"ωB97M-V": 20.4, "PBE0-D3(BJ)": 18.2, "r²SCAN-D4": 8.0, "LC-ωPBE-D3(BJ)": 25.1, "CCSD(T)": 26.2, "ωB97M-V in C-PCM": 15.4}, "energy_without_thermal_terms_by_ωB97M-V_kJ_per_mol": -66.7, "note": "It's the same molecule as intermediate 2, but for its conformer and any protons away from the centre, with a like group named as the one that leaves. So no saddle need be crossed between them.", "centre": "Si2", "centre's_charge": 2.02, "centre's_neighbours": [{"atoms": "Si2–O5", "group": "OH₂, which leaves", "length_ang": 1.872, "bond_order": 0.43, "charge": -0.73, "hydrogen_bonds_accepted": 0}, {"atoms": "Si2–O1", "group": "OH", "length_ang": 1.628, "bond_order": 0.79, "charge": -0.95, "hydrogen_bonds_accepted": 0, "angle_from_the_leaving_atom": 95}, {"atoms": "Si2–F3", "group": "F", "length_ang": 1.674, "bond_order": 0.54, "charge": -0.64, "hydrogen_bonds_accepted": 0, "angle_from_the_leaving_atom": 171}, {"atoms": "Si2–F4", "group": "F", "length_ang": 1.633, "bond_order": 0.59, "charge": -0.61, "hydrogen_bonds_accepted": 0, "angle_from_the_leaving_atom": 85}, {"atoms": "Si2–F6", "group": "F", "length_ang": 1.635, "bond_order": 0.59, "charge": -0.61, "hydrogen_bonds_accepted": 0, "angle_from_the_leaving_atom": 85}]}, {"point": "saddle 3", "what": "Between the two ends of its descents, Si2–O5 breaks.", "unstable_mode_per_cm": "52i", "that_mode_mostly_changes": ["Si2–O5"], "free_energy_at_25_C_kJ_per_mol": {"ωB97M-V": 30.4, "PBE0-D3(BJ)": 30.7, "r²SCAN-D4": 21.0, "LC-ωPBE-D3(BJ)": 39.9, "CCSD(T)": 32.9, "ωB97M-V in C-PCM": 24.6}, "energy_without_thermal_terms_by_ωB97M-V_kJ_per_mol": -44.4, "centre": "Si2", "centre's_charge": 2.09, "centre's_neighbours": [{"atoms": "Si2–O5", "group": "OH₂, which leaves", "length_ang": 2.827, "bond_order": 0.08, "charge": -0.83, "hydrogen_bonds_accepted": 0}, {"atoms": "Si2–O1", "group": "OH", "length_ang": 1.575, "bond_order": 0.89, "charge": -0.96, "hydrogen_bonds_accepted": 0, "angle_from_the_leaving_atom": 83}, {"atoms": "Si2–F3", "group": "F", "length_ang": 1.595, "bond_order": 0.64, "charge": -0.58, "hydrogen_bonds_accepted": 0, "angle_from_the_leaving_atom": 72}, {"atoms": "Si2–F4", "group": "F", "length_ang": 1.609, "bond_order": 0.62, "charge": -0.59, "hydrogen_bonds_accepted": 0, "angle_from_the_leaving_atom": 169}, {"atoms": "Si2–F6", "group": "F", "length_ang": 1.594, "bond_order": 0.64, "charge": -0.58, "hydrogen_bonds_accepted": 0, "angle_from_the_leaving_atom": 73}]}, {"point": "the products' complex", "molecules": "SiHOF₄⁻ + 4 H₂O", "free_energy_at_25_C_kJ_per_mol": {"ωB97M-V": -14.9, "PBE0-D3(BJ)": -10.4, "r²SCAN-D4": -19.2, "LC-ωPBE-D3(BJ)": -5.1, "CCSD(T)": -13.2, "ωB97M-V in C-PCM": -20.0}, "energy_without_thermal_terms_by_ωB97M-V_kJ_per_mol": -99.1, "centre": "Si2", "centre's_charge": 2.04, "centre's_neighbours": [{"atoms": "Si2–O5", "group": "OH₂, which leaves", "length_ang": 4.506, "bond_order": 0, "charge": -0.8, "hydrogen_bonds_accepted": 1}, {"atoms": "Si2–O1", "group": "OH", "length_ang": 1.655, "bond_order": 0.72, "charge": -0.91, "hydrogen_bonds_accepted": 1}, {"atoms": "Si2–F3", "group": "F", "length_ang": 1.69, "bond_order": 0.52, "charge": -0.65, "hydrogen_bonds_accepted": 0}, {"atoms": "Si2–F4", "group": "F", "length_ang": 1.641, "bond_order": 0.59, "charge": -0.61, "hydrogen_bonds_accepted": 0}, {"atoms": "Si2–F6", "group": "F", "length_ang": 1.695, "bond_order": 0.52, "charge": -0.65, "hydrogen_bonds_accepted": 0}, {"atoms": "Si2–F7", "group": "F", "length_ang": 1.652, "bond_order": 0.57, "charge": -0.6, "hydrogen_bonds_accepted": 1}]}], "barrier": {"at_25_C_kJ_per_mol": {"ωB97M-V": 30.4, "PBE0-D3(BJ)": 30.7, "r²SCAN-D4": 26.8, "LC-ωPBE-D3(BJ)": 39.9, "CCSD(T)": 38.5, "ωB97M-V in C-PCM": 28.1}, "range_over_the_methods_kJ_per_mol": 13.1, "that_range_as_percent_of_ωB97M-V's_barrier": 43, "by_ωB97M-V_it_runs": "from the separate reactants to saddle 3", "its_parts_by_ωB97M-V_kJ_per_mol": {"energy_in_a_vacuum": -104.0, "the_continuum": 59.6, "zero_point_energy": 14.5, "thermal_enthalpy": -5.3, "minus_T_times_entropy": 65.5}, "the_same_rise_by_the_structures'_B3LYP-D4_kJ_per_mol": 30.5}, "rates": [{"celsius": 25, "barrier_by_ωB97M-V_kJ_per_mol": 30.4, "log10_of_the_rate_per_second_with_1_mol_per_L_of_etchant": {"ωB97M-V": 7.5, "PBE0-D3(BJ)": 7.4, "r²SCAN-D4": 8.1, "LC-ωPBE-D3(BJ)": 5.8, "CCSD(T)": 6.0, "ωB97M-V in C-PCM": 7.9}, "log10_of_the_dilute_rate_constant_from_the_separate_reactants_by_ωB97M-V_L_per_mol_s": 7.5}, {"celsius": 80, "barrier_by_ωB97M-V_kJ_per_mol": 43.2, "log10_of_the_rate_per_second_with_1_mol_per_L_of_etchant": {"ωB97M-V": 6.5, "PBE0-D3(BJ)": 6.6, "r²SCAN-D4": 8.0, "LC-ωPBE-D3(BJ)": 5.2, "CCSD(T)": 5.2, "ωB97M-V in C-PCM": 7.3}}], "net_reaction": {"about": "That bond's reaction with the neutral reagent, between separate molecules in the continuum with no explicit water, each at 1 mol/L but for water, which is pure. Against eight measured equilibria, ωB97M-V's net reactions are 28 kJ/mol (109%) too favourable for the four in which HF replaces a borate's OH, and 6 (47%) off on average for the rest. Against the NBS tables (Wagman et al., J. Phys. Chem. Ref. Data 11, Suppl. 2, 1982), ωB97M-V in SMD hydrates a lone HF 14 kJ/mol (43%) too weakly, and a water 4 kJ/mol (16%) too strongly, which by itself makes the side with HF too high.", "smiles": "F + O[Si](O)(F)F >> O + O[Si](F)(F)F", "free_energy_at_25_C_kJ_per_mol": {"ωB97M-V": -19.9, "PBE0-D3(BJ)": -18.9, "r²SCAN-D4": -22.8, "LC-ωPBE-D3(BJ)": -18.0, "CCSD(T)": -22.4, "ωB97M-V in C-PCM": -17.2}, "energy_without_thermal_terms_by_ωB97M-V_kJ_per_mol": -29.2}, "other_saddles_or_held_points": {"about": "These are the structures' own B3LYP-D4 energies, with no thermal terms, above the reactants' complex. None is on the paths above.", "list": [{"between": ["the products' complex", "an adduct"], "is_a_saddle": true, "energy_kJ_per_mol": 7.2, "changing_bonds_ang": ["Si–O 2.81"]}, {"between": ["an adduct", "an adduct"], "is_a_saddle": true, "energy_kJ_per_mol": 24.1, "changing_bonds_ang": ["O–H 1.46", "O–H 1.05", "O–H 1.24", "O–H 1.18"]}, {"between": ["an adduct", "an adduct"], "is_a_saddle": true, "energy_kJ_per_mol": 25.6, "changing_bonds_ang": ["O–H 1.45", "O–H 1.21", "O–H 1.21", "O–H 1.05"]}, {"between": ["intermediate 1", "an adduct"], "is_a_saddle": true, "energy_kJ_per_mol": 38.8, "changing_bonds_ang": ["Si–F 2.27", "F–H 1.11", "O–H 1.24"]}, {"between": ["intermediate 1", "an adduct"], "is_a_saddle": true, "energy_kJ_per_mol": 42.5, "changing_bonds_ang": ["Si–F 2.18", "F–H 1.12", "O–H 1.02", "O–H 1.23", "O–H 1.57"]}]}, "starts_in_the_search": 8966, "series": ["Si–OH, with OH or F on the centre, in which what changes is the number of F groups on the centre", "Si(OH)F₂–OH with each etchant"], "structures_ang": {"the separate cluster": ["O 0.055 1.149 -0.983", "Si -0.096 0.006 0.135", "O 0.892 -1.186 -0.295", "F 0.244 0.556 1.598", "F -1.608 -0.497 0.266", "H -0.466 1.967 -0.954", "H 0.980 -1.995 0.233"], "the reactants' complex": ["O 0.708 1.250 1.893", "Si 0.864 2.132 0.568", "F 1.391 3.575 1.024", "F 2.058 1.556 -0.345", "O -0.435 2.391 -0.336", "F -1.824 0.447 -1.212", "F -2.682 -0.794 0.554", "O 0.325 -0.819 -2.187", "O -0.285 -1.130 1.870", "O 1.276 -2.240 -0.061", "H 0.304 0.315 1.885", "H -1.002 1.635 -0.680", "H -2.317 -0.238 -0.245", "H 0.951 -0.116 -2.417", "H -0.481 -0.348 -1.868", "H -1.179 -1.074 1.471", "H 0.265 -1.605 1.194", "H 1.112 -3.177 -0.244", "H 0.951 -1.758 -0.865"], "saddle 1": ["O 0.712 1.128 1.443", "Si 0.440 2.247 0.316", "F 1.379 3.445 0.911", "F 1.226 2.041 -1.078", "O -0.949 3.103 0.218", "F -0.868 0.707 -0.675", "F -2.582 -0.566 0.302", "O 0.630 -1.026 -2.041", "O -0.299 -1.309 1.791", "O 1.195 -2.750 0.001", "H 0.282 0.227 1.478", "H -1.692 2.619 -0.173", "H -1.858 0.000 -0.128", "H 1.414 -0.555 -2.362", "H 0.096 -0.341 -1.571", "H -1.200 -1.279 1.420", "H 0.208 -1.897 1.177", "H 0.837 -3.618 -0.238", "H 1.029 -2.175 -0.790"], "intermediate 1": ["O -0.282 -1.674 0.115", "Si -0.475 -1.176 -1.467", "F 1.201 -0.978 -1.679", "F -2.161 -1.379 -1.307", "O -0.678 0.440 -1.884", "F -0.473 -2.314 -2.655", "F 2.088 -1.053 1.484", "O -1.485 -0.089 2.019", "O 0.879 2.263 -0.551", "O 0.990 1.043 1.856", "H 1.743 2.307 -0.989", "H 0.349 1.626 -1.091", "H 0.987 1.527 0.984", "H -1.197 -0.722 1.318", "H 1.641 -0.124 1.656", "H -2.204 0.423 1.617", "H 0.630 -1.609 0.461", "H -1.602 0.731 -1.878", "H 0.048 0.760 1.991"], "saddle 2": ["O 0.781 0.889 -0.473", "Si -0.184 2.137 0.346", "F -0.997 3.473 0.999", "F -0.544 2.707 -1.157", "O -1.205 1.096 1.117", "F -1.091 -2.336 -1.470", "F 1.179 2.622 1.136", "O 1.805 -1.040 1.168", "O -0.085 -0.363 -2.356", "O -0.848 -1.642 0.991", "H 1.255 0.261 0.126", "H -1.057 0.127 1.014", "H 0.334 0.236 -1.465", "H 0.880 -1.379 1.247", "H 2.038 -0.727 2.054", "H -0.535 -1.281 -1.980", "H 0.656 -0.608 -2.934", "H -1.394 -2.189 1.575", "H -0.989 -1.985 0.060"], "intermediate 2": ["O 1.006 0.662 0.625", "Si 2.074 0.133 -0.815", "F 3.191 -0.162 -2.027", "F 1.985 1.703 -1.260", "O 1.003 -0.951 -1.390", "F 3.149 -0.329 0.325", "F -1.121 -1.795 -0.214", "O -2.812 0.116 -0.524", "O -1.095 2.092 0.094", "O -0.034 -1.266 2.037", "H -0.510 -1.594 1.217", "H 0.685 -0.068 1.249", "H -2.197 -0.666 -0.390", "H -0.974 2.642 -0.694", "H -1.784 1.415 -0.157", "H 0.167 -1.211 -0.902", "H 0.199 1.240 0.401", "H -3.512 0.011 0.138", "H 0.582 -1.971 2.286"], "intermediate 3": ["O 1.755 0.604 -0.781", "Si 1.515 -0.837 -1.499", "F 3.064 -0.909 -2.131", "F 0.868 -0.890 -2.997", "O -0.249 -1.018 -0.896", "F 1.772 -2.228 -0.678", "F -0.035 2.114 0.272", "O -1.762 1.073 -1.299", "O -0.575 -1.481 1.639", "O -0.410 1.035 2.572", "H 1.021 1.132 -0.350", "H -0.896 -0.271 -1.118", "H -0.291 1.509 1.696", "H -1.186 1.589 -0.659", "H -2.630 0.999 -0.875", "H 0.162 -1.988 2.014", "H -0.518 -0.579 2.060", "H -0.361 -1.222 0.093", "H -1.244 1.368 2.937"], "saddle 3": ["O -0.834 0.363 1.580", "Si -0.428 1.883 1.648", "F -1.142 2.849 0.601", "F -0.978 2.472 3.040", "O 0.648 1.344 -0.910", "F 1.127 2.228 1.722", "F 0.412 -1.631 1.015", "O -1.000 -2.485 -1.015", "O -1.541 0.000 -2.038", "O 2.477 -0.719 -0.300", "H 1.757 -1.121 0.255", "H -0.429 -2.223 -0.244", "H -1.397 -0.917 -1.694", "H -2.354 0.302 -1.605", "H -0.104 0.872 -1.331", "H 1.332 0.655 -0.765", "H -0.267 -0.480 1.315", "H -0.419 -2.984 -1.607", "H 3.142 -0.409 0.333"], "the products' complex": ["O -1.472 -0.415 -0.228", "Si -0.946 -1.709 0.659", "F -1.916 -1.229 1.957", "F -1.722 -3.154 0.641", "O 2.159 0.923 -1.272", "F 0.068 -2.265 -0.581", "F 0.378 -1.571 1.637", "O -0.201 0.303 -2.509", "O 1.482 1.119 1.385", "O -1.103 2.020 0.986", "H -1.028 -0.262 -1.103", "H -1.640 2.081 1.789", "H -0.038 -0.415 -3.139", "H 2.809 0.208 -1.345", "H 0.686 0.507 -2.116", "H 1.310 0.200 1.654", "H 0.581 1.519 1.320", "H 1.951 0.980 -0.304", "H -1.361 1.161 0.569"]}, "run_times": ["search by a learned potential (OrbMol-v2) plus a model of solvation, 2 runs (12 to 19 atoms): 333 to 1,482 s each on 16 vCPUs (AMD EPYC).", "convergence of saddles, with the descents to their ends, by B3LYP-D4 in C-PCM water, in PySCF, 9 runs (19 atoms): 215 to 809 s each on 8 vCPUs (AMD EPYC, Intel Xeon).", "relaxation of the lowest candidates by B3LYP-D4 in C-PCM water, in PySCF, 5 runs (19 atoms): 146 to 334 s each on 8 vCPUs (AMD EPYC, Intel Xeon).", "vibrations by B3LYP-D4 in C-PCM water, in PySCF, 8 runs (19 atoms): 296 to 418 s each on 16 vCPUs (AMD EPYC, Intel Xeon).", "def2-TZVPD single points in PySCF, in four functionals in SMD water, and in ωB97M-V also in C-PCM and a vacuum, 16 runs (2 to 19 atoms): 11 to 548 s each on 4 vCPUs (AMD EPYC, Intel Xeon).", "search by a learned potential (OrbMol-v2) plus a model of solvation, 4 runs (2 to 7 atoms): 10 to 118 s each on 4 vCPUs (AMD EPYC).", "relaxation of the lowest candidates by B3LYP-D4 in C-PCM water, in PySCF, 5 runs (2 to 12 atoms): 12 to 105 s each on 4 vCPUs (AMD EPYC).", "vibrations by B3LYP-D4 in C-PCM water, in PySCF, 5 runs (2 to 12 atoms): 7 to 189 s each on 4 vCPUs (AMD EPYC)."]}